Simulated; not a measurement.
{"formula": "LaV3O9", "space_group": "C222_1", "property": "relaxed structure and formation energy", "method": {"name": "r²SCAN", "program": "dft", "known_error": "On oxides and halides in our tests, it missed measured formation enthalpies by 0.07 eV per atom and volumes by 1% on average. Its competing phases and elements may have used any of our builds. Put on one zero, their energies agreed within 0.13 meV per atom in nine of ten, but about one magnetic run in fifty ended in another state."}, "notes": ["A learned potential took the relaxation's first steps, and DFT finished it. No distortion of lower symmetry was looked for, except any that an order of spins or orbitals brings, so the crystal may be unstable against one.", "The hull is built from a list of measured and predicted phases of these elements, in the same method. Most of those were relaxed by a learned potential and then loosely by DFT, which in a few left the potential's cell as it was.", "In our tests the cohesive energies of 22 transition metals missed by 0.4 eV per atom on average, and a compound carries its elements' errors in proportion.", "A label such as V1 counts that element's sites, in the structure's order.", "The formation energy is relative to double hcp La, bcc V and O₂ molecules.", "In our tests on thirteen oxides of pentavalent V, the gap in r²SCAN was from 13% narrower than the measured one to 30% wider, and more often wider."], "values": {"formation_energy_eV_per_atom": -2.817, "energy_above_hull_meV_per_atom": 34, "cohesive_energy_eV_per_atom": 6.16, "band_gap_eV": 2.97, "gap_is_direct": false, "least_direct_gap_eV": 3.06, "density_g_per_cm3": 3.44, "volume_Å3_per_atom": 16.16, "magnetic_order": "none", "dimensions_of_bonding": 3, "is_polar": false, "nearest_neighbours_Å": {"V–O": 1.64, "La–O": 2.45}, "neighbours": {"La": "8 O at 2.45 to 2.66 Å [distorted LaO₈ triangular dodecahedron]", "V1 and V2": "4 O at 1.64 to 1.78 Å [VO₄ tetrahedron, angles 101 to 117°]", "O1 and O3": "2 V at 1.76 to 1.78 Å (132 to 145° apart)", "O2 and O5": "1 V at 1.64 to 1.65 Å and 1 La at 2.45 to 2.47 Å", "O4": "1 V at 1.67 Å and 2 La at 2.59 and 2.66 Å"}, "shortest_distances_of_other_pairs_Å": {"V–V": 3.24, "La–V": 3.3}, "lowest_mixture_of_other_formulas": [{"formula": "V2O5", "space_group": "P4/n", "share_of_atoms": 0.538, "formation_energy_eV_per_atom": -2.478, "structure_is_from": "our own calculations"}, {"formula": "LaVO4", "space_group": "I4_1/amd", "share_of_atoms": 0.462, "formation_energy_eV_per_atom": -3.287, "structure_is_from": "the Materials Project"}], "energy_above_that_mixture_meV_per_atom": 34}, "structure": {"cell": {"a": 9.054, "b": 11.967, "c": 7.758}, "sites": [["La", "4a", 0.1125, 0, 0], ["V", "4a", 0.7482, 0, 0], ["V", "8c", 0.02, 0.3226, 0.4645], ["O", "4b", 0, 0.3672, 0.25], ["O", "8c", 0.0053, 0.186, 0.4776], ["O", "8c", 0.1349, 0.3883, 0.9361], ["O", "8c", 0.1414, 0.0221, 0.6696], ["O", "8c", 0.1799, 0.3704, 0.537]], "relaxed_in": "r²SCAN", "before_relaxation": {"source": "a calculated one from the Alexandria database", "space_group": "C222_1", "cell": {"a": 9.159, "b": 12.201, "c": 7.903}, "sites": [["La", "4a", 0.1124, 0, 0], ["V", "4a", 0.7492, 0, 0], ["V", "8c", 0.0215, 0.3198, 0.467], ["O", "4b", 0, 0.3561, 0.25], ["O", "8c", 0.0053, 0.1836, 0.4906], ["O", "8c", 0.134, 0.3884, 0.9392], ["O", "8c", 0.1397, 0.0181, 0.6712], ["O", "8c", 0.1831, 0.3717, 0.5332]]}}, "notes_on_the_results": {"notes": ["Through its 8 O, La shares edges with 2 La and 1 V, and corners with 6 V. Through its 4 O, V1 shares an edge with 1 La, and corners with 2 La and 2 V (V–O–V 132°). Through its 4 O, V2 shares corners with 2 La and 2 V (V–O–V 132 to 145°).", "Another structure of this formula, one from the Materials Project in space group P2_1/m, lies 19 meV per atom below the crystal. That structure has a formation energy of −2.836 eV per atom and 13.3 Å³ per atom, and is listed with 26 atoms in its primitive cell. On its own mesh of k-points, that structure's gap is 2.9 eV in r²SCAN. The Materials Project or the COD lists a sample in that space group.", "The V₂O₅ in the mixture lies 12 meV per atom below a measured form, which is in space group Pmmn (COD 2020756).", "The LaVO₄ in the mixture lies 10 meV per atom below a measured form, which is in space group P2_1/c (COD 2300278).", "No moments survive from a start with parallel spins.", "The band gap is indirect, from Γ to a point near k = (0.47, 0, 0). The least direct gap lies at Γ. Here k is in the reciprocal axes of the conventional cell."]}, "run_times": {"relaxation_and_ground_state": ["The learned potential PET-OMat, first guess at the structure, which DFT may not use (26 atoms): 9 s on 4 vCPUs (Intel Xeon).", "r²SCAN single point (26 atoms, 3×3×3 k-mesh, spin-polarised): 32 s on 4 vCPUs (AMD EPYC).", "r²SCAN single point (26 atoms, 96 k-points): 19 s on 16 vCPUs (AMD EPYC).", "r²SCAN relaxation (26 atoms, 3×3×3 k-mesh, 9 steps): 19 s on 16 vCPUs (AMD EPYC).", "r²SCAN single point with band energies, 2 runs (26 atoms, 3×3×3 k-mesh): 12 s (bands at 24 k-points) and 22 s (bands at 57 k-points) on 16 vCPUs (AMD EPYC).", "Together these used 22 vCPU-minutes."]}}